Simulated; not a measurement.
{"formula": "Na2ErPuO6", "space_group": "R-3", "property": "band gap", "method": {"name": "HSE06, without phonons or spin–orbit coupling", "program": "our DFT code", "known_error": "We have no test on such magnets, and in our tests on four magnetic dioxides of actinides HSE06 missed the measured gap by 0.3 eV on average."}, "notes": ["Whether the gap is direct is judged in the zone of the magnetic cell, which is twice as large as the crystal's primitive cell and folds its bands.", "Real 4f levels can lie within the gap, and absorb light below it.", "Spin–orbit coupling, which is left out, splits a partly filled f shell, and may change this gap markedly.", "The remaining notes are on the crystal's structure and ground state.", "Er is calculated as trivalent, with its 4f electrons held in the core, so their moment and levels are left out. Its PAW file is pslibrary's, regenerated with an added f projector that was set by agreement with VASP.", "A partly filled 5f shell has several states in r²SCAN, and a calculation can end in one that is up to 0.1 eV per atom above the lowest, with another gap and another ranking of the magnetic orders.", "r²SCAN puts the filled 5f levels of plutonium too high and the empty ones too low, so the real gap may be much wider than r²SCAN's, as it was by 1.5 to 2 eV in our tests of three dioxides.", "The ground state's values with spin–orbit coupling are our DFT code's without it, plus the changes that VASP finds in r²SCAN, since our DFT code can't add it with our PAW files that hold 4f electrons in the core.", "r²SCAN can choose the wrong magnetic order, or give one to a crystal that really has none."], "caution": "The crystal's structure or ground state is in some doubt; see the notes after the results.", "values": {"band_gap_eV": 3.24, "gap_type": "indirect", "least_direct_gap_eV": 3.28, "band_gap_with_spin_orbit_eV": null}, "structure": {"cell": {"a": 5.745, "c": 14.215}, "sites": [["Na", "6c", 0, 0, 0.2613], ["Er", "3a", 0, 0, 0], ["Pu", "3b", 0, 0, 0.5], ["O", "18f", 0.0235, 0.419, 0.2479]], "relaxed_in": "r²SCAN", "starting_structure": "a calculated one from the Alexandria database"}, "ground_state": {"method": "r²SCAN", "program": "our DFT code", "energy_above_hull_meV_per_atom": 32, "band_gap_eV": 2.11, "band_gap_with_spin_orbit_eV": 1.63, "magnetic_order_without_4f_moments": "antiferromagnetic"}, "notes_on_the_results": {"notes": ["HSE06 with spin–orbit coupling isn't set up here for magnets. The change that the coupling makes in VASP's r²SCAN would leave a gap of 2.77 eV, but what it does to this partly filled shell there needn't hold in HSE06.", "The remaining notes are on the crystal's structure and ground state.", "The ground state's moments on plutonium are the spins alone, without the orbital moments that spin–orbit coupling brings. The real moments on plutonium, and their order, may be quite different, or they may vanish.", "The ground state's band edges weren't searched for again with spin–orbit coupling, so its gap with that may be too wide."]}, "run_times": {"this_property": ["Our DFT code, HSE06 single point with band energies, 2 runs (20 atoms, 32 k-points, bands at 6 k-points, spin-polarised): 5.0 to 9.6 min each on 16 vCPUs.", "Our DFT code, PBEsol+U single point, 2 runs (20 atoms, 12 k-points, spin-polarised): 15 to 23 s each on 4 vCPUs (Intel Xeon).", "Our DFT code, PBEsol+U search for the lowest filling of the orbitals (20 atoms, 12 k-points, spin-polarised, light settings): 63 s on 4 vCPUs (Intel Xeon).", "Together these used 4.0 vCPU-hours."]}}